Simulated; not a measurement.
{"formula": "C11H11NO5", "space_group": "P-1", "property": "band gap", "method": {"name": "HSE06, without phonons or spin–orbit coupling, but for the values that name the coupling", "program": "dft", "known_error": ""}, "notes": ["HSE06's band edges were sought on its k-mesh, at points where the ground state's bands lie at or near their edges, and where its own levels pointed to a narrower gap. So a place that symmetry doesn't fix is usually taken from those bands, and is only rough.", "Coordinates of k are in the reciprocal axes of the conventional cell."], "structure": {"cell": {"a": 6.53, "b": 8.538, "c": 9.82, "alpha": 97.98, "beta": 96.06, "gamma": 111.16}, "sites": [["C", "2i", 0.0442, 0.3573, 0.0601], ["C", "2i", 0.0917, 0.955, 0.2396], ["C", "2i", 0.1077, 0.0403, 0.7996], ["C", "2i", 0.1301, 0.9007, 0.8664], ["C", "2i", 0.2142, 0.3743, 0.482], ["C", "2i", 0.2315, 0.2556, 0.5606], ["C", "2i", 0.275, 0.5428, 0.5496], ["C", "2i", 0.3083, 0.3039, 0.7044], ["C", "2i", 0.3316, 0.1726, 0.7857], ["C", "2i", 0.3508, 0.594, 0.6922], ["C", "2i", 0.3661, 0.4735, 0.7694], ["H", "2i", 0.0519, 0.5847, 0.8821], ["H", "2i", 0.0374, 0.6908, 0.0484], ["H", "2i", 0.1116, 0.8545, 0.2893], ["H", "2i", 0.1596, 0.3392, 0.3702], ["H", "2i", 0.2135, 0.4483, 0.068], ["H", "2i", 0.1891, 0.1241, 0.5095], ["H", "2i", 0.2416, 0.0532, 0.222], ["H", "2i", 0.396, 0.7258, 0.7416], ["H", "2i", 0.4192, 0.1037, 0.7282], ["H", "2i", 0.426, 0.5128, 0.8805], ["H", "2i", 0.4885, 0.8219, 0.0397], ["O", "2i", 0.0628, 0.2185, 0.1219], ["O", "2i", 0.199, 0.6244, 0.3421], ["O", "2i", 0.3107, 0.8951, 0.9053], ["O", "2i", 0.324, 0.8199, 0.5295], ["O", "2i", 0.4597, 0.2574, 0.9195], ["N", "2i", 0.2652, 0.671, 0.4685]], "relaxed_in": "r²SCAN+rVV10", "starting_structure": "a measured one from the Crystallography Open Database"}, "values": {"band_gap_eV": 3.77, "gap_type": "indirect", "valence_top_at": "zone-boundary point k = (0, 0.5, 0)", "conduction_bottom_at": "zone-boundary point k = (−0.5, 0.5, 0.5)", "least_direct_gap_eV": 3.83, "least_direct_gap_at": "near k = (0.39, −0.63, 0.39)", "band_gap_with_spin_orbit_eV": 3.77}, "ground_state": {"method": "r²SCAN+rVV10", "program": "dft", "energy_above_hull_meV_per_atom": 356, "band_gap_eV": 2.87, "magnetic_order": "none"}, "notes_on_the_results": {"notes": ["Spin–orbit coupling doesn't change the gap in r²SCAN on this structure, and so is taken not to change HSE06's.", "The remaining notes are on the crystal's structure and ground state.", "Its volume ends 10% smaller and its cell's c ends 6% shorter than in the measured structure from which it began. The calculation leaves out thermal and zero-point expansion."]}, "run_times": {"this_property": ["HSE06 single point with band energies (56 atoms, 24 k-points, bands at 6 k-points): 25 s on 32 vCPUs (AMD EPYC).", "r²SCAN single point, 2 runs (56 atoms): 8 s (24 k-points) and 17 s (80 k-points) on 16 vCPUs (AMD EPYC).", "r²SCAN single point with band energies, 2 runs (56 atoms, 24 k-points): 14 s (bands at 60 k-points) and 22 s (bands at 92 k-points) on 16 vCPUs (AMD EPYC).", "r²SCAN+SOC single point with band energies (56 atoms, 24 k-points, with a search for the band edges over many further k-points): 27 s on 16 vCPUs (AMD EPYC).", "Together these used 37 vCPU-minutes.", "Of these, the runs added for a study of the band edges with spin–orbit coupling (methods run: r²SCAN, r²SCAN+SOC) used 23 vCPU-minutes.", "A calculation may also rest on runs that weren't added for it."]}}